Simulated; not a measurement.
{"material": "amorphous Y₅₄Si₂₇Ti₁₂Hf₇ oxide", "nominal_atomic_percent": {"Hf": 2.56, "O": 63.37, "Si": 9.89, "Ti": 4.4, "Y": 19.78}, "how_its_cells_were_made": "The learned potential PET-MAD-S 1.6 cooled 6 melts of about 101 atoms (starting temperature 3700 to 4400 K) at 81 to 96 K/ps, with its pressure corrected to DFT's, to 45% of their starting temperature, and then to 300 K in a few ps. VASP, in r²SCAN+rVV10 without spin, then relaxed each glass's atoms and volume at 0 K. Springs kept the hot anions from pairing. So fast a quench leaves more disorder than a real glass has, and the composition may really crystallise or unmix.", "cell": "Number 2 of 6. One cell's values scatter about the glass's.", "atoms_in_the_cell": {"Hf": 2, "O": 64, "Si": 10, "Ti": 5, "Y": 20}, "structure": {"method": "A learned potential's quench, last relaxed in r²SCAN+rVV10 by our DFT code.", "cubic_cell_side_angstrom": 10.881, "positions_angstrom": {"Hf": [[9.49, 10.73, 9.24], [0.83, 9.97, 6.68]], "O": [[5.79, 10.7, 6.14], [3.41, 6.87, 1.93], [0.73, 10.58, 4.49], [8.33, 7.33, 9.08], [1.36, 1.72, 2.48], [0.89, 6.77, 0.88], [3.93, 1.87, 5.35], [10.34, 9.14, 8.19], [0.92, 8.0, 6.09], [7.83, 10.05, 7.8], [5.81, 6.62, 4.45], [2.46, 9.52, 2.18], [4.61, 2.35, 10.74], [5.79, 7.43, 0.08], [7.34, 5.15, 10.75], [10.47, 2.36, 5.16], [8.01, 9.9, 10.3], [7.06, 2.33, 0.43], [9.26, 3.33, 1.37], [2.71, 3.78, 3.51], [5.44, 3.54, 3.62], [8.44, 3.97, 5.75], [9.83, 9.51, 5.72], [4.77, 5.15, 10.01], [8.08, 5.67, 2.88], [0.24, 3.48, 7.31], [3.92, 2.64, 8.3], [5.5, 5.26, 1.66], [2.11, 9.85, 8.41], [6.19, 1.17, 8.27], [6.29, 2.87, 5.94], [10.08, 5.09, 10.01], [10.37, 8.59, 3.13], [6.39, 7.37, 7.25], [2.93, 9.99, 5.93], [9.77, 5.84, 7.6], [8.03, 1.14, 6.14], [9.09, 10.71, 3.52], [4.39, 4.49, 5.78], [8.51, 6.52, 5.31], [3.84, 1.61, 2.28], [1.21, 6.6, 9.01], [10.4, 0.73, 7.46], [4.43, 10.41, 0.33], [4.76, 9.65, 3.81], [1.71, 1.47, 6.64], [2.03, 4.22, 9.14], [3.0, 7.03, 4.79], [7.05, 8.53, 2.55], [4.63, 9.38, 8.24], [3.06, 8.19, 10.1], [10.77, 9.91, 10.68], [2.03, 1.31, 10.07], [6.46, 0.21, 1.97], [3.22, 7.48, 7.37], [7.88, 2.27, 3.79], [1.54, 5.51, 6.49], [2.53, 3.65, 0.88], [7.27, 4.57, 8.19], [9.1, 1.87, 9.69], [0.16, 5.72, 3.48], [7.28, 8.73, 5.08], [9.29, 0.83, 1.18], [9.19, 7.49, 0.78]], "Si": [[10.22, 9.77, 4.2], [0.15, 2.0, 6.64], [2.58, 2.76, 2.28], [4.93, 3.09, 5.07], [7.82, 2.57, 5.37], [2.15, 6.99, 6.19], [6.97, 0.36, 7.13], [3.21, 8.64, 8.56], [5.84, 5.81, 0.17], [8.7, 2.09, 0.37]], "Ti": [[0.38, 5.1, 8.53], [7.44, 7.22, 3.83], [8.44, 5.54, 9.17], [5.17, 1.01, 1.04], [2.92, 2.78, 10.03]], "Y": [[10.12, 1.78, 3.03], [4.98, 8.5, 5.79], [8.68, 8.08, 6.85], [6.52, 8.65, 9.27], [2.07, 10.23, 0.12], [7.1, 3.85, 2.22], [1.45, 7.5, 2.88], [6.85, 10.57, 4.03], [6.67, 5.4, 6.26], [4.13, 5.45, 3.45], [6.04, 3.1, 9.3], [8.77, 9.49, 1.45], [2.61, 3.57, 6.85], [2.87, 0.06, 3.89], [2.67, 6.0, 10.74], [10.27, 5.1, 5.4], [10.52, 7.78, 10.02], [4.74, 8.69, 1.8], [9.9, 5.63, 1.57], [3.9, 0.55, 7.34]]}}, "density": {"method": "The volume that VASP's r²SCAN+rVV10 gave after the learned potential's quench.", "known_error": "It was 4% from the measured density (root mean square) in 45 oxide glasses and dense films.", "g_per_cm3": 4.74}, "thermal_conductivity": {"method": "Calculated by the harmonic theory of Allen and Feldman, in r²SCAN+rVV10 without spin, by our plane-wave PAW DFT code. That relaxed the cell's atoms again at its volume, to 0.003 eV/Å, and found its force constants by perturbation theory, at 500 eV and Γ. They were interpolated to 4×4×4 wavevectors, with the long-ranged forces of the Born charges. A mode's diffusivity sums its couplings to the others by the heat flux, and we gave that sum's delta function a Gaussian's standard deviation of 1.1 meV, which is four spacings of the lower half of the modes. The modes have Bose–Einstein statistics, and the structure is frozen at every temperature. Anharmonicity, the long free paths of sound waves, any electrons' heat and a film's interfaces are left out.", "known_error": "It usually reads low, and it failed its check on films. For about 55 bulk oxide glasses at room temperature, it gave a median 0.8 of the measured value, and 0.65 to 1.1 for eight in ten. About a quarter of those were measured as diffusivities, which we multiplied by our own heat capacities. For 19 oxide and nitride films the median was 0.8 too, but that range was 0.5 to 1.6, and it predicted the changes between one laboratory's films no better than assuming none. In–Zn and In–Ga–Zn oxides read 0.45 to 0.75, and no oxide of Hf or Zr could be checked. Other temperatures are nearly unchecked, and the cold values can be much lower still, as Si₃N₄'s was at 100 K.", "at_300_k_w_per_m_k": 0.832, "along_x_y_and_z_at_300_k_w_per_m_k": [0.841, 0.826, 0.829], "by_temperature_w_per_m_k": {"100 K": 0.435, "150 K": 0.594, "200 K": 0.703, "250 K": 0.778, "300 K": 0.832, "400 K": 0.899, "500 K": 0.937, "600 K": 0.96}}, "dielectric_response": {"method": "Perturbation theory in r²SCAN+rVV10 by our DFT code, on a shifted 2×2×2 mesh, with the ions' part from the harmonic modes at Γ. One soft mode can dominate that part in a cell.", "known_error": "These weren't themselves checked against measurements. In 356 oxide cells both constants were a median 2% above those of a method in VASP, whose static constant erred by about 25% against measured oxides. That one was 1.6 to 1.8 times too high for five of nine films with much La or Zr, and only 0.4 to 0.6 of the four highest measured constants, those of Nb₂O₅, SrTa₂O₆, LaLuO₃ and a bismuth borate.", "electronic_dielectric_constant": 3.7, "static_dielectric_constant": 15.6, "mean_born_charges_e": {"Hf": 4.81, "O": -2.19, "Si": 3.29, "Ti": 4.39, "Y": 3.78}}, "run_times": ["r²SCAN+rVV10 relaxation, perturbation theory with a field and Allen–Feldman sums in our DFT code (101 atoms): 590 s on 16 vCPUs (AMD EPYC)."]}